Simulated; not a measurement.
{"formula": "HgSnCl4", "space_group": "C2/c", "property": "spin–orbit splittings at the band edges", "method": {"name": "r²SCAN with spin–orbit coupling", "program": "dft", "known_error": "In our tests on 11 semiconductors with no atom heavier than tellurium, r²SCAN's split-off energies were typically 5% under the measured ones (in Carrier and Wei, arXiv:cond-mat/0403409), while its gaps are usually too narrow, and its spin splittings have had only one test against measurement (Sakano et al., arXiv:1205.3005)."}, "notes": ["The bands, and so the gap, were made self-consistent with spin–orbit coupling, with no atom moved.", "The crystal has an inversion, which with time reversal keeps every level twofold, so no band's spins are split.", "Coordinates of k are in the reciprocal axes of the conventional cell.", "The remaining notes are on the crystal's structure and ground state.", "The gap of a halide in r²SCAN+rVV10 is typically 25 to 35% too narrow, by our tests."], "structure": {"cell": {"a": 9.922, "b": 14.599, "c": 6.812, "beta": 136.77}, "sites": [["Hg", "4e", 0, 0.1892, 0.25], ["Sn", "4e", 0, 0.5825, 0.25], ["Cl", "8f", 0.1879, 0.205, 0.1638], ["Cl", "8f", 0.2231, 0.4569, 0.3248]], "relaxed_in": "r²SCAN+rVV10", "starting_structure": "a calculated one from the Alexandria database"}, "values": {"r²SCAN_gap_without_the_coupling_eV": 2.7, "r²SCAN_gap_with_the_coupling_eV": 2.7, "valence_top_at": "near k = (0.38, 0.02, −0.04)", "conduction_bottom_at": "near k = (0.62, 0.98, −0.37)", "valence_spin_splitting_meV": 0, "valence_spin_splitting_coefficient_α_eV_Å": 0, "conduction_spin_splitting_meV": 0, "conduction_spin_splitting_coefficient_α_eV_Å": 0}, "ground_state": {"method": "r²SCAN+rVV10", "program": "dft", "energy_above_hull_meV_per_atom": 29, "magnetic_order": "none"}, "notes_on_the_results": {"notes": ["Without the coupling, neither edge is a threefold level that lies clear of the other bands, so no split-off energy is given."]}, "run_times": {"this_property": ["r²SCAN single point, 2 runs (12 atoms): 13 s (32 k-points) and 39 s (128 k-points) on 4 vCPUs (Intel Xeon).", "r²SCAN single point with band energies (12 atoms, 32 k-points, bands at 66 k-points): 11 s on 16 vCPUs (Intel Xeon).", "r²SCAN single point with band energies, 2 runs (12 atoms, 32 k-points): 17 s (bands at 26 k-points) and 22 s (bands at 30 k-points) on 4 vCPUs (Intel Xeon).", "r²SCAN+SOC single point with band energies (12 atoms, 32 k-points, with a search for the band edges over many further k-points): 18 s on 16 vCPUs (Intel Xeon).", "Together these used 14 vCPU-minutes."]}}